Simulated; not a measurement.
{"formula": "BaAu2Al2", "space_group": "C2/c", "property": "Mössbauer parameters", "of": {"nucleus": "197Au"}, "method": {"name": "r²SCAN", "program": "dft", "known_error": "Those of linear gold(I) were 11 to 38% too small, and those of square-planar gold(III) up to 1.9 mm/s off, most of all where the measured one is near zero."}, "notes": ["Spin–orbit coupling is left out, which can move the gradients at and beside Au. In our tests it moved some heavy elements' by next to nothing, and Bi's in Bi₂Se₃ by over half.", "The line was fitted to shifts from −1.47 to +2.45 mm/s, so one outside that range may be further off."], "caution": "The crystal's structure or ground state is in some doubt; see the notes after the results.", "values": {"sites": {"Au": {"isomer_shift_mm_per_s": null, "quadrupole_splitting_mm_per_s": 3.91, "Vzz_1e21_V_per_m2": 35.4, "asymmetry": 0.5, "Vzz_axis": "at 74° to its shortest bond (to Al)"}}}, "structure": {"cell": {"a": 11.376, "b": 7.326, "c": 8.068, "beta": 132.38}, "sites": [["Ba", "4e", 0, 0.1089, 0.25], ["Au", "8f", 0.1928, 0.3396, 0.0972], ["Al", "8f", 0.1062, 0.4157, 0.7109]], "relaxed_in": "r²SCAN", "starting_structure": "a guess, made by putting other elements into another crystal's structure, and relaxing or resizing it with learned potentials"}, "ground_state": {"method": "r²SCAN", "program": "dft", "energy_above_hull_meV_per_atom": 0, "magnetic_order": "none"}, "notes_on_the_results": {"notes": ["The parameters are for atoms at rest. Velocities are for the γ ray of 77.3 keV. The splitting has the sign of eQVzz, for the ground level's tabulated quadrupole moment Q of +547 mb (Stone, IAEA, INDC(NDS)-0833, 2021).", "At Au the isomer shift comes out as +5.47 mm/s.", "By Löwdin's projections in the DFT code, Au's d orbitals hold 9.60 electrons, and dxy + dx²−y² − (dxz + dyz)/2 − dz² is −0.09, with z along the axis of Vzz. These counts move charge from anions to cations, so they compare only between sites with like neighbours, and to about 0.03 electron. A positive imbalance makes Vzz more positive, but uneven p orbitals, which aren't counted, often outweigh it.", "The isomer shift is against a source in Pt, from the density at the nucleus by a straight line that is fitted to the measured shifts of 12 sites. It misses those by nearly a fifth of their range, so the shift isn't given as a value.", "The remaining notes are on the crystal's structure and ground state.", "Learned potentials relaxed some other structures of this formula and put them higher, and DFT didn't calculate them, so one may still be lower."]}, "run_times": {"this_property": ["r²SCAN single point with electric field gradients (10 atoms, 12×12×12 k-mesh): 1.8 min on 16 vCPUs (Intel Xeon).", "r²SCAN single point with electric field gradients on a coarser k-mesh as a check (10 atoms, 768 k-points): 1.8 min on 4 vCPUs (Intel Xeon).", "r²SCAN single point (10 atoms, 360 k-points): 13 s on 16 vCPUs (AMD EPYC).", "Together these used 40 vCPU-minutes."]}}